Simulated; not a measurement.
{"formula": "Al2TeSe4", "space_group": "I4/m", "property": "lattice thermal conductivity", "of": {"temperature_K": 300}, "method": {"name": "the phonons' Boltzmann equation with three-phonon, four-phonon and isotope scattering, and wave-like tunnelling between branches, on forces from r²SCAN+rVV10", "program": "The DFT code, phono3py 4.13 and FourPhonon 1.3, with our own scripts for the force constants", "known_error": "In our test of r²SCAN near 300 K on 44 crystals that are bonded in three dimensions, it lay typically 13% above single crystals' measured values and 50% above polycrystals', and one in ten was off by a factor of 2."}, "notes": ["The crystal is taken as perfectly ordered, and any mixing of its elements on one kind of site, as in a solid solution, would usually lower the conductivity, and greatly if their masses differ widely.", "The conductivity is a mean over directions, for the perfect lattice as it is at 0 K, whether or not that survives to this temperature.", "The force constants were fitted to the forces in 148 randomly displaced supercells, with Born charges found by perturbation theory with r²SCAN.", "The strongest bonds set the cubic forces' share, which says little of a loosely held atom.", "The carriers' medians are weighted by the heat that each mode carries, and that of the free path needn't be the product of the other two. These medians follow whichever modes still carry the heat, so more scattering can raise them.", "Branches are counted from the lowest at each wavevector.", "The phonons' mesh has 1,782 wavevectors, and a listed mode's share of the heat is that of all its equivalent wavevectors together. The modes nearest Γ also stand for the longer waves that the mesh misses, so their shares, and those of the lowest frequencies, depend on the mesh.", "Tunnelling between branches is in the conductivity, and is left out of the shares of the heat and of the medians.", "The grains' walls are taken to scatter every phonon. The values by axis within one grain include tunnelling.", "Wavevectors q are in the reciprocal axes of the conventional cell.", "The values leave out spin–orbit coupling.", "The remaining notes are on the crystal's structure and ground state.", "The gap in r²SCAN+rVV10 is typically 20 to 30% too narrow, by our tests.", "With spin–orbit coupling a gap in r²SCAN+rVV10 is usually too narrow, so it needn't be nearer the real one than the gap without."], "structure": {"cell": {"a": 7.548, "c": 6.352}, "sites": [["Al", "4d", 0, 0.5, 0.25], ["Te", "2a", 0, 0, 0], ["Se", "8h", 0.1731, 0.3332, 0]], "relaxed_in": "r²SCAN+rVV10", "starting_structure": "a calculated one, made by putting other elements into a structure from the Materials Project or the Crystallography Open Database and relaxing it with the learned potential PET-OMat"}, "values": {"conductivity_W_per_m_K": 4.9, "conductivity_by_axis_W_per_m_K": {"a": 4.1, "b": 4.1, "c": 6.5}, "isotopically_pure_conductivity_W_per_m_K": 5.0, "conductivity_in_100_nm_grains_W_per_m_K": 3.0, "conductivity_by_axis_within_one_100_nm_grain_W_per_m_K": {"a": 2.6, "b": 2.6, "c": 3.8}, "frequency_below_which_heat_is_carried_in_100_nm_grains_cm-1": {"50%": 57, "90%": 157}, "percent_of_heat_by_the_lowest_three_branches_in_100_nm_grains": 64, "lattice_thermal_diffusivity_mm2_per_s": 3.3, "isochoric_heat_capacity_MJ_per_m3_K": 1.48, "heat_carriers": {"median_free_path_nm": 52, "median_speed_km_per_s": 2.0, "median_lifetime_ps": 23, "percent_of_heat_capacity_that_carries_half_the_heat": 1.3}, "frequency_below_which_heat_is_carried_cm-1": {"50%": 43, "90%": 129}, "percent_of_heat_by_frequency_cm-1": {"0 to 20": 16, "20 to 40": 30, "40 to 60": 22, "60 to 80": 10, "80 to 100": 7, "100 to 120": 3, "120 to 140": 3, "140 to 160": 3, "160 to 180": 2, "over 180": 4}, "percent_of_heat_by_branch": {"1": 21, "2": 24, "3": 32, "4": 3, "5": 4, "6": 1, "7 to 21": 15}, "modes_that_carry_the_most_heat": [{"branch": 3, "at": "q = (1/9, 0, 1/11)", "equivalent_wavevectors": 8, "frequency_cm-1": 27, "speed_km_per_s": 3.9, "lifetime_ps": 69, "percent_of_heat": 3.6}, {"branch": 3, "at": "q = (0, 0, 1/11)", "equivalent_wavevectors": 2, "frequency_cm-1": 22, "speed_km_per_s": 4.4, "lifetime_ps": 180, "percent_of_heat": 3.4}, {"branch": 2, "at": "q = (1/9, 0, 0)", "equivalent_wavevectors": 4, "frequency_cm-1": 12, "speed_km_per_s": 2.3, "lifetime_ps": 260, "percent_of_heat": 2.9}, {"branch": 3, "at": "q = (1/9, 0, 0)", "equivalent_wavevectors": 4, "frequency_cm-1": 17, "speed_km_per_s": 3.4, "lifetime_ps": 98, "percent_of_heat": 2.2}, {"branch": 2, "at": "q = (1/9, 0, 1/11)", "equivalent_wavevectors": 8, "frequency_cm-1": 17, "speed_km_per_s": 2.4, "lifetime_ps": 120, "percent_of_heat": 2.2}, {"branch": 3, "at": "q = (1/9, 1/9, 1/11)", "equivalent_wavevectors": 8, "frequency_cm-1": 30, "speed_km_per_s": 3.6, "lifetime_ps": 52, "percent_of_heat": 2.1}, {"branch": 1, "at": "q = (1/9, 0, 0)", "equivalent_wavevectors": 4, "frequency_cm-1": 10, "speed_km_per_s": 2.1, "lifetime_ps": 220, "percent_of_heat": 1.9}, {"branch": 1, "at": "q = (1/9, 0, 1/11)", "equivalent_wavevectors": 8, "frequency_cm-1": 15, "speed_km_per_s": 2.1, "lifetime_ps": 120, "percent_of_heat": 1.8}], "heat_capacity_weighted_anharmonic_linewidth_percent_of_frequency": 1.1, "cubic_forces_at_classical_thermal_displacements_percent_of_harmonic": 16, "four_phonon_percent_of_heat_carrying_phonons_scattering": 7, "tunnelling_percent_of_conductivity": 2}, "ground_state": {"method": "r²SCAN+rVV10", "program": "dft", "energy_above_hull_meV_per_atom": 0, "magnetic_order": "none"}, "notes_on_the_results": {"notes": ["The conductivity would be 8% higher without four-phonon scattering, and 1% lower in the relaxation-time approximation.", "Our own correction for the longest sound waves, which phono3py's mesh samples poorly, gives 10% of the conductivity.", "By the fitted force constants, the lowest optical mode at Γ is 94 cm⁻¹, moving the atoms mostly perpendicular to c, with 52% of its kinetic energy on Te and 40% on Se; and the lowest mode of the waves that double the cell, at q = (1/2, 0, 1/2), is 47 cm⁻¹, moving the atoms mostly perpendicular to c, with 48% of its kinetic energy on Se and 46% on Te. A mode can be low because its atoms are heavy, so these shares needn't show which atom is held most loosely.", "A separate calculation of its harmonic spectrum, by frozen waves, found no imaginary mode at its own wavevectors."]}, "run_times": {"this_property": ["Drawing of randomly displaced supercells: 1 s on 4 vCPUs (AMD EPYC).", "r²SCAN+rVV10 single point, 104 runs: from 6 s (21 atoms, 18 k-points) to 20 s (28 atoms, 12 k-points) on 16 vCPUs, summing to 19 min.", "r²SCAN+rVV10 single point, 48 runs: from 10 s (21 atoms, 12 k-points) to 29 s (28 atoms, 9 k-points) on 4 vCPUs (AMD EPYC), summing to 17 min.", "r²SCAN DFPT permittivity and Born charges with their ground state (7 atoms, 96 k-points, further k-points of its own for the field's response): 19 s on 16 vCPUs (Intel Xeon).", "phono3py and FourPhonon, phonon Boltzmann transport with three-phonon scattering and randomly sampled four-phonon processes, after a fit of force constants to given forces (7 atoms, 1,782 three-phonon q-points): 4.6 min on 16 vCPUs (Intel Xeon).", "Together these used 7.4 vCPU-hours."]}}